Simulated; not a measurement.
{"formula": "K6Si2O7", "space_group": "P2_1/c", "property": "point defect", "of": {"defect": "Ba on K's site", "site": ["K", "4e", 0.2931, 0.5262, 0.0454]}, "method": {"name": "HSE06 supercell at one k-point, with the atoms held where r²SCAN left them after a search in PBEsol, and corrected for its size", "program": "VASP 6.6.1, with our DFT code for the band gap and the permittivities, and pydefect 0.10.1 for the correction"}, "notes": ["Charges from +1 to −1 were calculated, in a supercell of 60 atoms whose images lie 10.9 Å apart. There, at one mean-value k-point, away from Γ, VASP relaxed twelve defect structures with PBEsol, and then, with r²SCAN, the best at each charge that the defect held. A relaxation stops, often at its first step in the second functional, once it is predicted to gain under 4 meV more in the first or 8 meV in the second, and that gain is counted. One that runs out of steps may have up to 50 meV left. The size correction (after Kumagai and Oba) uses a static permittivity of 6.3 to 7.8 by axis. Of three sites it is on the one that is lowest at a charge of +1, by 0.01 and 0.31 eV in PBEsol. Its other charges were started only there, and on another site its levels may differ.", "Only the nearest neighbours are listed, so longer bonds may be left out.", "The remaining notes are on the crystal's structure and ground state.", "The gap in r²SCAN is typically 20 to 30% too narrow, by our tests."], "caution": "Some of these results are doubtful; see the notes after them.", "values": {"host_band_gap_eV": 5.25, "stable_charges": [1, 0], "transition_levels": [{"charges": "+1/0", "above_valence_band_eV": 5.11, "below_conduction_band_eV": 0.14, "kind": "shallow donor"}]}, "structure": {"cell": {"a": 6.436, "b": 8.87, "c": 10.855, "beta": 124.88}, "sites": [["K", "4e", 0.1028, 0.2179, 0.2224], ["K", "4e", 0.2931, 0.5262, 0.0454], ["K", "4e", 0.4708, 0.149, 0.0857], ["Si", "4e", 0.174, 0.636, 0.6263], ["O", "2a", 0, 0, 0], ["O", "4e", 0.0054, 0.2147, 0.4346], ["O", "4e", 0.2391, 0.5818, 0.7878], ["O", "4e", 0.4279, 0.6589, 0.6287]], "relaxed_in": "r²SCAN", "starting_structure": "a measured one from the Crystallography Open Database"}, "ground_state": {"method": "r²SCAN", "program": "our DFT code", "energy_above_hull_meV_per_atom": 0, "magnetic_order": "none"}, "notes_on_the_results": {"notes": ["VASP then ran HSE06 on two of the defect's structures and on the perfect cell, with the atoms held. Those are the states that were stable in r²SCAN or might become so, and the hybrid hasn't tested any other charge. The valence-band top is the perfect cell's highest level, moved by r²SCAN's step from its k-point to the true top, and the gap of 5.3 eV is HSE06's by our DFT code.", "As the Fermi level rises through the gap, the defect's charge goes from +1 to 0. (+1/0) is shallow: no deeper state of its electron was found, and a hydrogen-like model with a calculated band mass of 0.49 free-electron masses binds it by roughly 0.14 eV. No negative state was found to be stable in the gap.", "Counting from the valence-band top, the study from r²SCAN's energies, in the same gap, has (+1/0) shallow, about 0.14 eV from the conduction-band bottom by a hydrogen-like model.", "At a charge of +1, it has 6 O at 2.57 to 2.97 Å, where K had 5 O at 2.63 to 2.91 Å.", "In HSE06 some of the charge is in a band at a charge of 0, so that state is left out.", "At a charge of −1 the extra electrons spread widely from each of the search's usual starting structures that settled in PBEsol, whose conduction band lies too low. So four distorted starting structures were relaxed again at a k-point where that band lies 0.73 eV higher. None gave a settled structure with those electrons localised in the gap. A DX centre isn't ruled out.", "These further numbers aren't settled. A state at a charge of 0 isn't counted, since some of the charge is in a band. If it is counted, then by HSE06's own states, at +1 and 0, (+1/0) lies 0.13 eV inside the conduction band. The energy of so spread an electron depends on the cell. At its one k-point, the perfect crystal's lowest empty level lies 0.55 eV above the conduction-band bottom, and the electron gains up to 0.13 eV by exchange with itself.", "A shallow level's depth isn't the hybrid's own, since the model takes its mass and permittivity from the study in r²SCAN. HSE06 often makes so wide a gap too narrow, by a few tenths of an eV or, in the widest, by over 2 eV, so levels may lie further from one edge or both than is given, and one just inside the true gap may be missed."], "on_the_method": {"known_error": "Twenty donors' levels were 0.13 eV from measured ones on average, but the eight deeper than 0.1 eV were 0.3 off and the worst 1.2."}}, "run_times": {"this_property": ["Our DFT code, r²SCAN single point (30 atoms, 24 k-points): 13 s on 4 vCPUs (AMD EPYC).", "Our DFT code, HSE06 single point (30 atoms, 12 k-points): 91 s on 16 vCPUs (AMD EPYC).", "Our DFT code, r²SCAN single point with band energies (30 atoms, 40 k-points, bands at 4 k-points): 10 s on 16 vCPUs (AMD EPYC).", "Our DFT code, r²SCAN DFPT Γ-point phonons, permittivity and Born charges with their ground state (30 atoms, 24 k-points, further k-points of its own for the field's response): 84 s on 16 vCPUs (AMD EPYC).", "pydefect, finite-size charge corrections, 13 runs: 2 to 3 s each on 4 vCPUs, summing to 30 s.", "Its runs, timed or not, include those on the perfect crystal, and the semilocal search for the defect's structures."]}}